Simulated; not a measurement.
{"formula": "Sr2GdBiO6", "space_group": "P2_1/c", "property": "band gap", "method": {"name": "HSE06, without phonons or spin–orbit coupling, but for the values that name the coupling", "program": "dft", "known_error": "In our tests on 150 semiconductors to which it gave 1 to 4 eV, HSE06 missed the measured gap by 0.3 eV on average, and was up to about 1 eV too narrow in ionic ones."}, "notes": ["That is with the moments along c, and is only an estimate, since a magnet's band edges may be other states in the two methods.", "Coordinates of k are in the reciprocal axes of the conventional cell.", "The remaining notes are on the crystal's structure and ground state.", "r²SCAN can choose the wrong magnetic order, or give one to a crystal that really has none."], "caution": "The crystal's structure or ground state is in some doubt; see the notes after the results.", "structure": {"cell": {"a": 5.918, "b": 6.054, "c": 10.292, "beta": 124.91}, "sites": [["Sr", "4e", 0.2618, 0.0451, 0.7499], ["Gd", "2a", 0, 0, 0], ["Bi", "2d", 0.5, 0, 0.5], ["O", "4e", 0.1653, 0.0348, 0.2606], ["O", "4e", 0.2637, 0.6969, 0.0489], ["O", "4e", 0.3596, 0.2155, 0.0526]], "relaxed_in": "r²SCAN", "starting_structure": "a calculated one from the Materials Project"}, "values": {"band_gap_eV": 3.59, "gap_type": "indirect", "valence_top_at": "zone-boundary point k = (0.5, 0, 0)", "conduction_bottom_at": "Γ", "least_direct_gap_eV": 3.94, "least_direct_gap_at": "Γ", "band_gap_with_spin_orbit_eV": 3.59}, "ground_state": {"method": "r²SCAN", "program": "dft", "energy_above_hull_meV_per_atom": 0, "band_gap_eV": 2.49, "band_gap_with_spin_orbit_eV": 2.49, "magnetic_order": "antiferromagnetic", "kind_of_order_is_decided_in_this_method": false}, "notes_on_the_results": {"notes": ["Spin–orbit coupling doesn't change the gap in r²SCAN on this structure, and so is taken not to change HSE06's.", "The remaining notes are on the crystal's structure and ground state.", "Learned potentials relaxed some other structures of this formula and put them higher, and DFT didn't calculate them, so one may still be lower.", "The magnetic order is undecided, since the lowest states are too close to rank with confidence.", "The gap depends on the order: in r²SCAN and on the same k-points, another state, with a net moment of 7.0 μB per formula unit, has a gap that is 0.12 eV narrower."]}, "run_times": {"this_property": ["HSE06 single point with band energies (20 atoms, 24 k-points, bands at 6 k-points, spin-polarised): 98 s on 16 vCPUs (Intel Xeon)."]}}